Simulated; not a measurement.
{"formula": "Ni8Ir", "space_group": "I4/mmm", "property": "surface energy and work function", "of": {"face": "(1 1 0)", "termination": "3 Ni, with Ni2Ir at 1.78 Å beneath it as cut"}, "method": {"name": "r²SCAN on a slab", "program": "dft", "known_error": "In our r²SCAN tests on four faces of Fe and Ni, work functions were 0.25 to 1.0 eV too low, and Fe's mean surface energy matched measurement; other magnets' are untested."}, "notes": ["The slab was started in the crystal's magnetic order, and no other was tried at the face.", "The surface stress is rough: in our test on one face of a metal, it went from 0.8 to 1.9 N/m with the mesh and the thickness.", "The moments are sizes, for each element's outermost atoms, however deep those lie. Each is within a sphere whose radius is about 0.4 of its atom's shortest bond, so a change in that bond at the face changes the value by that alone.", "The cut breaks 63.9 Ni–Ni (2.45 to 2.48 Å) bonds per nm², for the two new faces together.", "The slab is bare and stoichiometric. A learned potential (PET-OMat) chose its cut and starting positions, from which r²SCAN relaxed it. A reconstruction may have been missed, and no other thickness was tried.", "The values leave out spin–orbit coupling.", "The remaining notes are on the crystal's structure and ground state.", "The magnetic orders were compared without spin–orbit coupling, which is strong on Ir, and can change which is lowest.", "r²SCAN can give a metal moments that are too large, or that the real one lacks, and can choose the wrong order."], "structure": {"cell": {"a": 7.481, "c": 3.551}, "sites": [["Ni", "8h", 0.3318, 0.3318, 0], ["Ni", "8i", 0.3359, 0, 0], ["Ir", "2a", 0, 0, 0]], "relaxed_in": "r²SCAN", "starting_structure": "a calculated one from the Alexandria database", "slab": {"atoms": 18, "thickness_A": 10.6, "surface_cell": {"a": 3.55, "b": 5.58, "gamma": 71.4}}}, "values": {"surface_energy_J_per_m2": 2.49, "work_function_eV": 4.85, "tensile_surface_stress_averaged_over_directions_N_per_m": 1.1, "outer_atoms_move_out_from_slab_middle_A": {"Ni": -0.07}, "moment_within_spheres_of_topmost_atoms_μB": {"Ni": 0.87, "Ir": 0.84}, "their_moment_within_spheres_in_the_crystal_μB": {"Ni": 0.86, "Ir": 0.9}}, "ground_state": {"method": "r²SCAN", "program": "dft", "energy_above_hull_meV_per_atom": 10, "magnetic_order": "ferromagnetic"}, "run_times": {"this_property": ["The learned potential PET-OMat, first guess at the structure, which DFT may not use (9 atoms): 10 s on 4 vCPUs (AMD EPYC).", "The learned potential PET-OMat, screening and relaxations of candidate slabs, 3 runs (at most 96 atoms): from 38 s (1 face) to 79 s (13 faces) on 16 vCPUs, summing to 2.8 min.", "r²SCAN relaxation in a fixed cell, 2 runs (spin-polarised, cell with vacuum, 4 steps): 43 s (27 atoms, 55 k-points) and 2.4 min (54 atoms, 25 k-points) on 16 vCPUs (Intel Xeon).", "r²SCAN relaxation in a fixed cell (18 atoms, 121 k-points, spin-polarised, cell with vacuum, 4 steps): 5 s on one H100 GPU.", "r²SCAN single point, 3 runs (spin-polarised, cell with vacuum): from 47 s (18 atoms, 256 k-points) to 5.7 min (54 atoms, 64 k-points) on 16 vCPUs, summing to 12 min.", "r²SCAN single point, 3 runs (9 atoms, spin-polarised): from 2.8 min (3,328 k-points) to 3.6 min (2,304 k-points) on 4 vCPUs, summing to 9.5 min.", "Together these used 5.4 vCPU-hours and 5 s of an H100.", "These runs were for 3 cuts of its faces together."]}}